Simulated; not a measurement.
{"what": "the O 1s and Si 2p XPS lines at a defect", "defect": "interstitial H", "place": "2.0 Å into the amorphous SiO₂ from interface 2, strained Si₀.₇₅Ge₀.₂₅(001) under SiO₂", "stack": "SiO₂ on strained Si₀.₇₅Ge₀.₂₅(001)", "series": ["XPS lines: interstitial H in a stack of SiO₂ on strained Si₀.₇₅Ge₀.₂₅(001), by its depth at interface 2, strained Si₀.₇₅Ge₀.₂₅(001) under SiO₂"], "model": "The clean cell has 208 atoms and is 10.9 × 10.9 Å in the plane. It repeats 18 Å of Si₀.₇₅Ge₀.₂₅ and 12 Å of amorphous SiO₂, with no vacuum. In the plane the Si₀.₇₅Ge₀.₂₅ has r²SCAN's lattice constant of Si (a = 5.444 Å). The alloy is ordered, but its atoms that bond to the film's anions are all Si, and so are those that bear H. Its band edges are those of a 16-atom cell of another order, which in r²SCAN lay within 0.06 eV (about 10% of the gap) of the mean of six random 64-atom ones. The film is one small, fully bonded network of about 2.2 g/cm³, which stands in for the glass. The channel's atoms with one, two and three bonds to O number 2, 5 and 2 at interface 1, and 2, 5 and 0 at interface 2. The cell has the bonds of a model of SiO₂ on Si(001). That is one of 48 networks that were annealed by switching bonds under a model of springs, with six H atoms on chosen sorts of site. The learned potential PET-MAD relaxed the lowest, and r²SCAN chose among eight for a low energy, a clean gap, a small field in the channel and a usual density. The cell was aged until 47 anneals and pushes with PET-MAD proposed nothing that r²SCAN put 0.01 eV lower. r²SCAN then relaxed its atoms and its period. A real interface has many local structures, and this is only one. The disorder of so small a cell leaves a built-in field of about 0.5 V/nm in the film, in HSE06, which shifts its levels with depth. The alloy's order has two planes of pure Si and two of half Ge in turn, which a trend with depth will follow. The three planes beside interface 2 have no Ge.", "method": "XPS binding energies by ΔSCF in VASP 6.6.1, with plane waves to 420 eV and PAW potentials, in the screened hybrid HSE06, the meta-GGA r²SCAN and the GGA PBEsol, each self-consistent. A binding energy is the total energy with one core electron taken from one atom, less the ground state's, with the atoms held. The valence electrons relax about the hole. The hole is spherical and has no spin, and the other core electrons are frozen, so there are no multiplets, spin–orbit splittings, satellites or widths. The structures were relaxed beforehand in our DFT code's HSE06. The runs have the one k-point (¼, ¼, ¼). The electron leaves the cell, and the hole's periodic images are removed by this study's own solution of Komsa and Pasquarello's model, with the layers' calculated optical permittivities. That leaves a lone hole at its nearest interface, with the thick layer on each side going on for ever, and with any layer of under 8.5 Å between them as it is. No layer has free carriers. The defect has the lowest form that a search found near its site, from starts that were built by rule or proposed by learned potentials. It's named as it was built, and its bonds show what it became. Only a few of the added and near atoms have a hole. Most near ones were picked for a bond to an added atom or for the largest change of their potential in our DFT code, so they aren't typical. Each charge has the spin that a search for lower electronic states found in our DFT code, and keeps it with the hole. Of the charges that stayed at the defect, those given are up to three that HSE06 has lowest as the Fermi level crosses the gap of Si₀.₇₅Ge₀.₂₅, with the one at its top, and the neutral one of a bare O vacancy. None under −4 was tried, and those over +4 only for some impurities and added protons. The defect's own images are removed by that model too, with static permittivities, and its cell is lined up with the clean stack at the far atoms. The PAW files are Ge_d_GW, H, O and Si_GW. VASP's warning from BRMIX comes once, as a charged cell's run starts from neutral atoms' densities, and is harmless there. Where mixing didn't settle, a run went on by direct minimisation, and any error from FEXCP is that first try's.", "known_errors": "Against measurements, this study's HSE06 values (r²SCAN's at metals) were off on average by 0.32 eV (28.4%) in 55 shifts of atoms at interfaces or defects (with the right sign in 50 of the 51 of 0.3 eV or more), 0.33 eV (12.1%) in 16 shifts between layers (with the right sign in 16 of the 16 of 0.3 eV or more) and 0.42 eV (42% of a typical shift of 1 eV) in 38 lines counted from another element's or from a metal's Fermi level. Our marks are 25% with nine right signs in ten for each of the first two groups, and 0.5 eV for the third. By those, the first misses. Without GeO₂'s values, whose miss led us to change Ge's PAW file, the first group was 0.29 eV (26.6%) off, and the first misses. 49 more measured values have no calculated one. A measured peak's assignment to a bonding is itself often inferred, and some were measured on another shell, as Ga's and Ge's 3d. Of the shifts in the first two groups, O's 12 were 0.50 eV (32.1%) off; Si's 36 were 0.20 eV (10.8%) off. As a test of the frozen core, HSE06's shifts between gas molecules were set against all-electron ΔSCF in PySCF: O 1s was, on average over 15 shifts, 0.02 eV (1%) off; Si 2p was, on average over 5 shifts, 0.26 eV (12%) too large. In r²SCAN, a cell of twice the area moved six shifts in three clean stacks by up to 0.04 eV (4% of a shift of 1 eV), and a 4 × 4 mesh of k-points by up to 0.01. A shift between two layers includes this model's interface dipole. Its error can only be judged from the band offsets, which have the functional's own error too. Over this study's defects the size checks average 0.02, 0.03 and 0.07 eV at charges 0, ±1 and ±2 (about 9, 3 and 6% of the initial-state changes), though far-reaching forms have none. At ±3 and ±4, where few have one, the correction for the defect's images averages 0.4 eV (25%). No higher charge has one, so those are the least sure. ", "notes": ["With the defect in charge 0, the stack's own bond Si7–H110 has broken.", "The Fermi levels given are this cell's. With the changes of HSE06's energies in a cell of twice the area, another charge is the lowest over 2% of the gap, and charge 0 is never the lowest.", "An unpaired electron splits the lines of the atoms that it lies on, and the values are of the mean.", "A hole and its periodic images can pull an empty level under the filled ones, and the lowest state then has electrons in that level, which sudden photoemission need not put there. Where that happened or was likely, or the run didn't settle, the value is instead that of the state which direct minimisation reaches from the ground state's orbitals, with no empty bands, of which VASP warns. That is so in r²SCAN for O185 in charge +1 and Si8 in charge +1.", "No value is given where the hole pulls an empty level under the filled ones, and draws electrons into it, which sudden photoemission need not do. That is so in PBEsol for O185 in charge +1 and Si8 in charge +1.", "No value is given where the far atoms' levels don't move as a lone hole would move them, so that its images can't be removed. That is so in PBEsol for Si129 in charge +1."], "conventions": "A shift is positive where the binding energy is higher, and counts from a layer's mean line in the clean stack: O 1s from that of the amorphous SiO₂ and Si 2p from that of the Si₀.₇₅Ge₀.₂₅. A mean line is that of the layer's regular inner atoms, with their mean initial state and the mean screening of up to three of them. A shift's initial-state part is that of the core's Kohn–Sham level in the ground state, and its final-state part is the rest, which comes from how the hole is screened. Each binding energy is calculated as a difference from the same line in a gas, and put on an absolute scale by the measured O 1s at 539.9 eV in H₂O (as given in Huang, J. Chem. Theory Comput., 20, 7990, 2024) and Si 2p at 107.3 eV in SiH₄ (as given in Ozaki, arXiv:1607.05544, 2016). A shift uses no measured value. The valence edge of Si₀.₇₅Ge₀.₂₅ is its bulk's, at the layer's middle in the clean stack, in each functional's own bands, and a crystal's includes spin–orbit coupling. Its distance from this cell's last filled level is our DFT code's, with r²SCAN's for PBEsol. A measurement from the Fermi level is higher by that level's height over the edge. An IAO charge is an atom's charge in our DFT code's intrinsic atomic orbitals, in HSE06, without the hole. Atoms keep their numbers in the clean stack. A depth counts from the plane that divides two layers, which an interface's own atoms can lie on either side of. Both interfaces are strained Si₀.₇₅Ge₀.₂₅(001) under SiO₂. Added atoms follow the last. A change is an atom's binding energy with the defect, less its own in the clean stack. Places in Å count from the defect's centre, with z across the layers. A size check is what a cell of twice the area, relaxed again, would add to a line's initial-state part, going by the potential at that atom in our DFT code's HSE06. The values don't include it.", "mean_lines_of_the_clean_stack": [{"line": "Si 2p", "layer": "Si₀.₇₅Ge₀.₂₅", "inner_atoms": 56, "of_which_a_hole_counts_in_the_mean": 1, "shift_eV": "the zero", "Si 2p binding energy from the valence edge of Si₀.₇₅Ge₀.₂₅, eV": {"HSE06": 99.41, "r²SCAN": 99.53, "PBEsol": 99.84}, "standard_deviation_of_their_initial_state_shifts_in_PBEsol_eV": 0.09, "slope_of_the_layer's_initial_state_shifts_along_z_in_PBEsol_eV_per_nm": -0.04, "part of the line that is screening by the other layers, in the continuum model, eV": 0.02}, {"line": "Si 2p", "layer": "amorphous SiO₂", "inner_atoms": 17, "of_which_a_hole_counts_in_the_mean": 3, "shift_eV": {"HSE06": 4.19, "r²SCAN": 4.3, "PBEsol": 3.9}, "Si 2p binding energy from the valence edge of Si₀.₇₅Ge₀.₂₅, eV": {"HSE06": 103.6, "r²SCAN": 103.83, "PBEsol": 103.75}, "standard_deviation_of_their_initial_state_shifts_in_PBEsol_eV": 0.22, "slope_of_the_layer's_initial_state_shifts_along_z_in_PBEsol_eV_per_nm": 0.67, "part of the line that is screening by the other layers, in the continuum model, eV": -0.24}, {"line": "O 1s", "layer": "amorphous SiO₂", "inner_atoms": 28, "of_which_a_hole_counts_in_the_mean": 3, "shift_eV": "the zero", "O 1s binding energy from the valence edge of Si₀.₇₅Ge₀.₂₅, eV": {"HSE06": 532.59, "r²SCAN": 532.88, "PBEsol": 533.03}, "standard_deviation_of_their_initial_state_shifts_in_PBEsol_eV": 0.15, "slope_of_the_layer's_initial_state_shifts_along_z_in_PBEsol_eV_per_nm": 0.67, "part of the line that is screening by the other layers, in the continuum model, eV": -0.24}], "the_same_atoms_in_the_clean_stack": [{"atom": "O185", "place": "0.8 Å into the amorphous SiO₂ from interface 2", "bonds_angstrom": {"Si129": 1.625, "Si8": 1.663}, "bond_angles_degrees": [130], "iao_charge": -0.89, "O 1s shift, eV": {"HSE06": -1.12, "r²SCAN": -1.14, "PBEsol": -1.12}, "parts_of_PBEsol's_shift_eV": {"initial_state": -0.08, "final_state": -1.04}}, {"atom": "Si8", "place": "0.8 Å into the Si₀.₇₅Ge₀.₂₅ from interface 2", "bonds_angstrom": {"O185": 1.663, "Si14": 2.362, "Si11": 2.382, "Si7": 2.418}, "iao_charge": 0.59, "Si 2p shift, eV": {"HSE06": 0.99, "r²SCAN": 0.99, "PBEsol": 0.88}, "parts_of_PBEsol's_shift_eV": {"initial_state": 0.57, "final_state": 0.31}}, {"atom": "Si129", "place": "1.4 Å into the amorphous SiO₂ from interface 2", "bonds_angstrom": {"O154": 1.611, "O199": 1.616, "O185": 1.625, "O189": 1.629}, "iao_charge": 1.83, "Si 2p shift, eV": {"HSE06": 3.73, "r²SCAN": 3.84, "PBEsol": 3.44}, "parts_of_PBEsol's_shift_eV": {"initial_state": 1.54, "final_state": 1.9}}], "with_the_defect": [{"charge": "+1", "net_spin_moment_mu_B": 0, "Fermi levels at which our DFT code's HSE06 has it lowest of the charges that stayed at the defect, in eV over the valence edge of Si₀.₇₅Ge₀.₂₅ where that layer comes nearest, in a gap of 0.91 eV": [0.0], "place": "1.4 Å into the amorphous SiO₂ from interface 2", "new_bonds_angstrom": {"O185–H209": 0.97}, "atoms_with_a_hole": [{"atom": "O185", "which": "bonded to the added H", "place": "0.9 Å into the amorphous SiO₂ from interface 2", "bonds_angstrom": {"H209": 0.972, "Si129": 1.733, "Si8": 1.887}, "bond_angles_degrees": [114, 118, 125], "iao_charge": -0.73, "O 1s shift, eV": {"HSE06": 2.41, "r²SCAN": 2.34}, "change_eV": {"HSE06": 3.54, "r²SCAN": 3.48}, "size_check_eV": 0.0}, {"atom": "Si8", "which": "2.5 Å from the defect's centre", "place": "0.9 Å into the Si₀.₇₅Ge₀.₂₅ from interface 2", "bonds_angstrom": {"O185": 1.887, "Si14": 2.342, "Si11": 2.363, "Si7": 2.412}, "iao_charge": 0.42, "Si 2p shift, eV": {"HSE06": 1.87, "r²SCAN": 1.8}, "change_eV": {"HSE06": 0.89, "r²SCAN": 0.81}, "size_check_eV": 0.01}, {"atom": "Si129", "which": "2.4 Å from the defect's centre", "place": "1.5 Å into the amorphous SiO₂ from interface 2", "bonds_angstrom": {"O154": 1.592, "O199": 1.595, "O189": 1.602, "O185": 1.733}, "iao_charge": 1.83, "Si 2p shift, eV": {"HSE06": 5.08, "r²SCAN": 5.13}, "change_eV": {"HSE06": 1.34, "r²SCAN": 1.29}, "size_check_eV": 0.02}], "near_atoms_angstrom": {"H209": [0.0, 0.0, 0.0], "O185": [0.81, 0.11, 0.53], "O170": [-2.0, 0.49, -1.13], "Si129": [2.05, 1.16, -0.08], "Si8": [0.64, -0.44, 2.33], "H110": [-1.26, -2.32, 0.75], "O189": [1.35, 2.42, -0.77], "O155": [-1.76, 2.1, 0.89], "O199": [2.95, 0.26, -1.04], "Si120": [-2.84, 1.43, -0.09], "Si7": [-1.05, -2.16, 2.21], "O154": [2.72, 1.48, 1.32], "O159": [-1.05, -1.29, -2.94], "Si140": [-2.12, -0.11, -2.66], "Si14": [-0.2, 1.37, 3.56], "Si5": [-1.23, 2.95, 2.19], "O146": [1.18, -3.63]}, "PBEsol's initial-state changes of the near atoms' lines, with no hole, eV": {"O185 1s": 2.99, "O170 1s": 0.77, "Si129 2p": 1.2, "Si8 2p": 0.92, "O189 1s": 0.88, "O155 1s": 0.48, "O199 1s": 0.88, "Si120 2p": 0.5, "Si7 2p": 0.51, "O154 1s": 0.86, "O159 1s": 0.5, "Si140 2p": 0.51, "Si14 2p": 0.43, "Si5 2p": 0.36, "O146 1s": 0.38}}, {"charge": "0", "net_spin_moment_mu_B": 1, "hirshfeld_spins_in_dft's_HSE06": {"Si7": 0.53}, "place": "2.0 Å into the amorphous SiO₂ from interface 2", "new_bonds_angstrom": {"H110–H209": 0.74}, "broken_bonds_angstrom": {"Si7–H110": 2.68}, "atoms_with_a_hole": [{"atom": "O185", "which": "2.4 Å from the defect's centre", "place": "0.8 Å into the amorphous SiO₂ from interface 2", "bonds_angstrom": {"Si129": 1.625, "Si8": 1.661}, "bond_angles_degrees": [132], "iao_charge": -0.89, "O 1s shift, eV": {"HSE06": -1.1, "r²SCAN": -1.12, "PBEsol": -1.1}, "parts_of_PBEsol's_shift_eV": {"initial_state": -0.03, "final_state": -1.07}, "change_eV": {"HSE06": 0.02, "r²SCAN": 0.02, "PBEsol": 0.01}, "parts_of_PBEsol's_change_eV": {"initial_state": 0.04, "final_state": -0.03}, "size_check_eV": -0.01}, {"atom": "Si8", "which": "3.2 Å from the defect's centre", "place": "0.8 Å into the Si₀.₇₅Ge₀.₂₅ from interface 2", "bonds_angstrom": {"O185": 1.661, "Si14": 2.358, "Si11": 2.377, "Si7": 2.413}, "iao_charge": 0.6, "Si 2p shift, eV": {"HSE06": 1.02, "r²SCAN": 1.02, "PBEsol": 0.87}, "parts_of_PBEsol's_shift_eV": {"initial_state": 0.64, "final_state": 0.23}, "change_eV": {"HSE06": 0.03, "r²SCAN": 0.03, "PBEsol": -0.01}, "parts_of_PBEsol's_change_eV": {"initial_state": 0.07, "final_state": -0.08}, "size_check_eV": -0.01}, {"atom": "Si129", "which": "3.5 Å from the defect's centre", "place": "1.4 Å into the amorphous SiO₂ from interface 2", "bonds_angstrom": {"O154": 1.607, "O199": 1.617, "O185": 1.625, "O189": 1.629}, "iao_charge": 1.83, "Si 2p shift, eV": {"HSE06": 3.76, "r²SCAN": 3.87, "PBEsol": 3.46}, "parts_of_PBEsol's_shift_eV": {"initial_state": 1.56, "final_state": 1.9}, "change_eV": {"HSE06": 0.03, "r²SCAN": 0.03, "PBEsol": 0.02}, "parts_of_PBEsol's_change_eV": {"initial_state": 0.03, "final_state": -0.01}, "size_check_eV": -0.02}], "near_atoms_angstrom": {"H209": [0.0, 0.0, 0.0], "H110": [-0.56, -0.42, 0.26], "O185": [1.31, 1.54, 1.22], "O159": [-0.71, 0.19, -2.43], "O170": [-1.74, 1.98, -0.62], "O146": [1.57, -2.22, -0.32], "O186": [-1.02, -2.86, -0.14], "Si7": [-0.61, -0.69, 2.92], "Si140": [-1.79, 1.36, -2.12], "Si8": [1.06, 1.05, 2.79], "Si116": [0.33, -3.03, -1.01], "O194": [0.05, -2.38, -2.46], "Si118": [-0.06, -1.0, -3.32], "Si129": [2.39, 2.55, 0.56], "O167": [-3.23, -1.39, -0.48], "O199": [3.32, 1.71, -0.48], "Si128": [-2.61, -2.77, 0.1]}, "PBEsol's initial-state changes of the near atoms' lines, with no hole, eV": {"O185 1s": 0.04, "O159 1s": -0.04, "O170 1s": -0.01, "O146 1s": -0.01, "O186 1s": 0.02, "Si7 2p": 0.24, "Si140 2p": 0.0, "Si8 2p": 0.07, "Si116 2p": 0.03, "O194 1s": 0.02, "Si118 2p": 0.0, "Si129 2p": 0.03, "O167 1s": 0.04, "O199 1s": 0.02, "Si128 2p": 0.02}}, {"charge": "−1", "net_spin_moment_mu_B": 0, "place": "0.2 Å into the amorphous SiO₂ from interface 2", "new_bonds_angstrom": {"Si8–H209": 1.55}, "atoms_with_a_hole": [{"atom": "O185", "which": "2.4 Å from the defect's centre", "place": "0.8 Å into the amorphous SiO₂ from interface 2", "bonds_angstrom": {"Si129": 1.602, "Si8": 1.683}, "bond_angles_degrees": [133], "O 1s shift, eV": {"HSE06": -1.97, "r²SCAN": -1.95, "PBEsol": -1.83}, "parts_of_PBEsol's_shift_eV": {"initial_state": -0.78, "final_state": -1.05}, "change_eV": {"HSE06": -0.85, "r²SCAN": -0.81, "PBEsol": -0.71}, "parts_of_PBEsol's_change_eV": {"initial_state": -0.7, "final_state": -0.01}, "size_check_eV": -0.01}, {"atom": "Si8", "which": "bonded to the added H", "place": "0.6 Å into the Si₀.₇₅Ge₀.₂₅ from interface 2", "bonds_angstrom": {"H209": 1.552, "O185": 1.683, "Si11": 2.359, "Si7": 2.38, "Si14": 2.578}, "iao_charge": 0.59, "Si 2p shift, eV": {"HSE06": 0.22, "r²SCAN": 0.25, "PBEsol": 0.2}, "parts_of_PBEsol's_shift_eV": {"initial_state": -0.15, "final_state": 0.35}, "change_eV": {"HSE06": -0.77, "r²SCAN": -0.74, "PBEsol": -0.67}, "parts_of_PBEsol's_change_eV": {"initial_state": -0.72, "final_state": 0.05}, "size_check_eV": 0.0}, {"atom": "Si129", "which": "3.5 Å from the defect's centre", "place": "1.5 Å into the amorphous SiO₂ from interface 2", "bonds_angstrom": {"O185": 1.602, "O154": 1.607, "O199": 1.628, "O189": 1.63}, "iao_charge": 1.82, "Si 2p shift, eV": {"HSE06": 3.17, "r²SCAN": 3.3, "PBEsol": 2.96}, "parts_of_PBEsol's_shift_eV": {"initial_state": 1.07, "final_state": 1.89}, "change_eV": {"HSE06": -0.56, "r²SCAN": -0.54, "PBEsol": -0.48}, "parts_of_PBEsol's_change_eV": {"initial_state": -0.46, "final_state": -0.02}, "size_check_eV": -0.02}], "near_atoms_angstrom": {"H209": [0.0, 0.0, 0.0], "Si8": [-0.38, 1.31, 0.74], "O185": [-0.28, 2.24], "Si7": [-2.27, -0.11, 1.05], "O160": [2.24, -0.98, -0.55], "H110": [-2.59, -0.37, -0.37], "Si11": [1.39, 0.69, 2.18], "O146": [0.06, -1.61, -2.14], "Si139": [1.32, -2.1, -1.23], "Si3": [2.97, -0.4, 0.82], "Si16": [-1.33, -1.96, 2.19], "O156": [0.73, -3.15, -0.17], "Si129": [0.87, 3.17, -1.27], "Si24": [0.08, -0.68, 3.56], "O199": [1.79, 2.33, -2.32], "Si6": [-0.2, -3.69, 1.06], "Si116": [-1.16, -2.43, -2.83]}, "PBEsol's initial-state changes of the near atoms' lines, with no hole, eV": {"Si8 2p": -0.72, "O185 1s": -0.7, "Si7 2p": -0.58, "O160 1s": -0.4, "Si11 2p": -0.5, "O146 1s": -0.33, "Si139 2p": -0.28, "Si3 2p": -0.42, "Si16 2p": -0.38, "O156 1s": -0.3, "Si129 2p": -0.46, "Si24 2p": -0.32, "O199 1s": -0.34, "Si6 2p": -0.33, "Si116 2p": -0.26}}], "agreement_of_the_functionals_on_the_changes": {"margin": 0.1, "all methods": {"on_each_atom's_sign": {"agree": 6, "disagree": 0, "too_close_to_tell": 3}, "on_each_pair's_order": {"agree": 32, "disagree": 0, "too_close_to_tell": 4}}, "r²SCAN against HSE06": {"on_each_atom's_sign": {"agree": 6, "disagree": 0, "too_close_to_tell": 3}, "on_each_pair's_order": {"agree": 32, "disagree": 0, "too_close_to_tell": 4}, "mean_difference": -0.0111, "mean_absolute_difference_as_percent_of_the_mean_size": 3.5, "mean_absolute_difference_in_changes_between_atoms_as_percent_of_their_mean_size": 3.3}, "PBEsol against HSE06": {"on_each_atom's_sign": {"agree": 3, "disagree": 0, "too_close_to_tell": 3}, "on_each_pair's_order": {"agree": 11, "disagree": 0, "too_close_to_tell": 4}, "mean_difference": 0.0433, "mean_absolute_difference_as_percent_of_the_mean_size": 16.8, "mean_absolute_difference_in_changes_between_atoms_as_percent_of_their_mean_size": 17.9}}, "median minutes for one hole on 32 CPUs, with each functional starting from the last one's orbitals": {"PBEsol": 4.2, "r²SCAN": 5.0, "HSE06": 23.2}, "run_times": ["single points of the ground state in VASP, in PBEsol, then r²SCAN, then HSE06, 4 runs (208 to 209 atoms): 1,655 to 3,996 s each on 32 vCPUs (AMD EPYC, Intel Xeon).", "single points with a core hole in VASP, in PBEsol, then r²SCAN, then HSE06, 19 runs (208 to 209 atoms): 1,120 to 4,908 s each on 32 vCPUs (AMD EPYC, Intel Xeon).", "single points with a core hole and no empty bands in VASP, from PBEsol's ground state, in PBEsol, then r²SCAN, 2 runs (209 atoms): 663 to 1,068 s each on 32 vCPUs (AMD EPYC)."]}